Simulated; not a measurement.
{"material": "amorphous SiO₂/largely crystalline HfO₂ with an oxide layer of 75% Li and 25% W", "family": "dipole layers between amorphous silica and largely crystalline hafnia", "design": {"dopant": "Li", "codopant": "W", "share": 25}, "added_cations_1e14_per_cm2": {"Li": 5.44, "W": 1.81}, "method": "Learned potentials made this structure. NEP89 quenched the two films, and PET-MAD relaxed them, and then, with every mass set to 25 u, melted the middle of the stack at 5000 K, held it at 3200 K for 4.5 ps, cooled it to 1400 K in 9 ps and then to 100 K, and relaxed it. r²SCAN at 500 eV (PAW, Γ point, dipole correction) then relaxed it for up to 12 steps, towards 0.12 eV/Å. Atoms tagged 0 stayed where the potentials put them, and those tagged 2 moved as one body. The undoped stacks' and crystalline oxides' values were calculated beforehand in the DFT code, with the same PAW files. A threshold shift is the vacuum step of a blank, which is the same stack with a layer of HfO₂, less this stack's.", "check_against_measurements": "This method missed its check: for six elements, differences between mean shifts were 0.32 V off, where 0.25 was allowed and predicting no change gives 0.44. That supports a large change's direction, and not its size. The other quantities are unchecked. No measured shift was compared for Li. No measured shift was compared for W.", "limits": "There is no silicon channel, gate metal or fixed charge, and the layer was put at the interface by hand. The potentials have no explicit long-range electrostatics. PET-MAD's energies favour large dipoles more than r²SCAN's do, so it probably exaggerates differences between layers. The slab's free faces can set its gap. The melt's height is fixed by an assumed volume for each oxide, which the added thickness mostly repeats.", "note": "This is one small glass. Its step scatters from glass to glass by 0.6 to 1.2 V, depending on the layer, so only the mean of many is a prediction. A state's shares are as the DFT code divides it among the atoms, and another division would give other shares.", "zero_of_the_shifts": "The blank only adds HfO₂ to HfO₂, which should shift nothing, yet its vacuum step lies 0.26 ± 0.05 V from that of the stack with no layer, for an unknown cause. So the zero of these shifts is unsure by about that much, and those from the blank were mostly more negative than the measured ones.", "threshold_shift_of_all_cells_V": {"mean": -0.741, "standard_error": 0.079, "cells": 127, "mean_from_the_stack_with_no_layer": -0.474}, "r2SCAN": {"vacuum_step_hafnia_less_silica_eV": 1.032, "slab_gap_eV": 2.887, "highest_filled_state_shares": {"O": 0.95, "Si": 0.0, "Hf": 0.05, "W": 0.0, "Li": 0.0}, "lowest_empty_state_shares": {"O": 0.39, "Si": 0.01, "Hf": 0.05, "W": 0.54, "Li": 0.01}, "threshold_shift_V": -2.734, "largest_force_left_eV_per_angstrom": 0.113, "dopants": {"Li": {"effective_coordination_number": 2.91, "oxygen_bond_angstrom": 2.001, "share_of_its_oxygens_on_Si": 0.37, "share_of_its_oxygens_on_Hf": 0.79}, "W": {"effective_coordination_number": 4.09, "oxygen_bond_angstrom": 1.798, "share_of_its_oxygens_on_Si": 0.0, "share_of_its_oxygens_on_Hf": 1.0}}, "Si_O_Si_bridges": 44, "oxygens_on_one_Si": 8, "O_O_bonds": 0}, "structure_from_the_learned_potentials": {"cell_angstrom": [10.5, 10.5, 28.0], "elements": "O O O O O Si Si Si Si O Si Si O O O O O O O O Si Si O O Si Si O O O O Si O O Si Si O O Si O O Si Si Si Si O Si O O O O O O Si Si O O O Si O O O O O Si O O O O O Si O O Hf O Hf Hf Hf Hf O O O O O O O O O O O Hf O O O O O O O O O O O O O O Hf Hf Hf O O O O O Hf Hf Hf O O O O O Hf Hf Hf Hf Hf Hf O Hf O Hf Hf O O O O O Hf Hf O O Hf O O O O W Li O O W O Li O Li O O Li Li O O Li", "tags": "01101001111001001110010101100011110000111111101110000111000000000011100122111121112121122122212112121221121221212121121212212222112211112122211211111111111111111", "positions_angstrom": [[1.5, 6.109, 8.498], [0.307, 1.845, 12.331], [2.492, 0.74, 12.54], [9.453, 1.032, 5.171], [9.732, 6.552, 11.869], [4.208, 8.184, 6.176], [9.647, 2.476, 5.966], [9.156, 5.34, 10.977], [0.306, 7.75, 11.515], [4.203, 10.387, 10.954], [7.026, 4.308, 9.438], [3.072, 6.487, 8.365], [7.533, 4.379, 7.868], [7.502, 7.946, 14.961], [8.498, 3.562, 5.553], [2.8, 2.696, 7.49], [2.262, 1.32, 9.841], [3.933, 2.61, 11.283], [4.536, 7.819, 12.05], [9.347, 2.106, 7.529], [7.524, 4.675, 6.281], [1.444, 1.538, 13.515], [7.769, 8.031, 7.61], [3.554, 5.206, 11.691], [6.704, 9.218, 7.64], [0.09, 6.728, 8.816], [9.456, 4.02, 11.842], [3.265, 4.152, 5.406], [8.193, 6.123, 5.897], [9.105, 8.671, 5.37], [3.212, 1.164, 11.189], [7.771, 2.955, 9.874], [9.054, 0.67, 9.729], [7.882, 1.522, 10.559], [9.963, 10.041, 5.683], [0.976, 9.902, 5.163], [5.645, 8.907, 6.455], [2.952, 1.328, 8.355], [6.49, 0.786, 10.43], [10.215, 9.05, 12.244], [4.686, 4.04, 11.338], [3.407, 6.865, 11.419], [9.442, 2.653, 12.738], [5.914, 4.784, 14.004], [9.858, 5.452, 9.51], [2.338, 2.895, 5.934], [6.078, 1.038, 17.142], [3.639, 6.876, 9.818], [7.584, 5.489, 10.478], [3.351, 7.867, 7.529], [0.69, 3.065, 5.802], [9.98, 10.101, 7.305], [4.397, 5.188, 6.044], [5.279, 10.483, 9.764], [5.92, 9.134, 9.106], [5.726, 4.008, 12.546], [5.934, 4.643, 5.841], [2.359, 10.478, 5.778], [3.961, 5.355, 7.612], [3.424, 9.337, 5.356], [2.252, 0.192, 7.41], [2.692, 1.472, 5.184], [4.458, 0.77, 8.619], [8.807, 7.499, 6.503], [10.143, 7.243, 7.366], [4.354, 6.725, 5.429], [0.177, 7.949, 9.884], [8.314, 1.65, 12.092], [5.452, 4.252, 9.882], [9.003, 0.622, 8.086], [7.481, 0.161, 7.657], [1.85, 7.252, 11.807], [3.945, 4.943, 22.408], [5.095, 3.192, 22.833], [7.578, 8.576, 18.602], [5.577, 8.227, 13.861], [8.462, 3.872, 15.761], [10.001, 0.626, 16.291], [10.345, 3.202, 22.837], [1.251, 10.223, 19.204], [4.151, 8.409, 15.235], [1.497, 3.172, 19.256], [2.653, 3.2, 22.784], [9.727, 5.373, 16.004], [5.416, 4.944, 21.019], [8.736, 2.264, 17.07], [9.363, 7.627, 18.277], [5.414, 8.445, 21.016], [10.342, 10.201, 22.832], [4.072, 8.34, 17.162], [7.9, 10.199, 22.782], [7.942, 8.449, 20.825], [5.416, 1.447, 21.014], [3.403, 10.16, 17.548], [2.65, 10.197, 22.779], [1.118, 1.537, 17.045], [0.927, 0.582, 14.653], [2.694, 1.452, 20.824], [2.211, 5.498, 14.511], [2.692, 8.451, 20.82], [2.029, 2.969, 13.972], [5.092, 10.196, 22.829], [5.09, 6.694, 22.832], [3.47, 3.1, 17.631], [6.032, 5.043, 18.486], [1.28, 10.202, 21.306], [2.402, 1.411, 18.477], [7.943, 4.948, 20.827], [10.341, 6.698, 22.833], [7.49, 4.782, 14.28], [7.898, 6.702, 22.782], [6.777, 2.405, 14.911], [6.534, 3.196, 21.307], [7.543, 1.389, 18.558], [1.284, 3.202, 21.308], [6.043, 8.313, 17.376], [4.217, 5.849, 18.155], [7.945, 1.451, 20.826], [6.627, 10.233, 19.285], [7.902, 3.199, 22.784], [2.478, 4.863, 18.65], [3.943, 8.445, 22.405], [9.193, 8.448, 22.41], [3.017, 3.703, 15.634], [6.53, 6.695, 21.308], [9.196, 4.948, 22.411], [2.649, 6.7, 22.775], [3.948, 1.445, 22.408], [1.209, 6.49, 19.184], [0.97, 6.346, 15.688], [6.531, 10.197, 21.307], [0.165, 8.451, 21.02], [1.676, 4.783, 16.836], [6.57, 3.174, 19.14], [3.936, 1.709, 15.289], [6.818, 6.676, 19.242], [9.197, 1.451, 22.411], [0.705, 8.452, 18.359], [0.166, 1.454, 21.02], [2.694, 4.946, 20.822], [1.279, 6.7, 21.304], [8.898, 10.236, 14.589], [5.895, 10.291, 14.34], [0.164, 4.95, 21.018], [4.805, 4.271, 15.078], [8.783, 8.633, 13.861], [8.079, 6.542, 16.131], [10.138, 7.591, 14.46], [7.182, 4.969, 16.958], [5.638, 1.193, 15.421], [2.064, 7.543, 16.994], [6.511, 7.602, 11.108], [9.466, 2.784, 14.314], [9.669, 5.862, 19.211], [0.392, 9.418, 16.663], [5.568, 6.325, 13.81], [2.117, 10.282, 15.95], [2.093, 4.604, 12.959], [7.444, 8.514, 12.53], [8.684, 10.308, 17.813], [10.362, 0.208, 11.342]]}, "structure_after_r2SCAN": {"cell_angstrom": [10.5, 10.5, 28.0], "elements": "O O O O O Si Si Si Si O Si Si O O O O O O O O Si Si O O Si Si O O O O Si O O Si Si O O Si O O Si Si Si Si O Si O O O O O O Si Si O O O Si O O O O O Si O O O O O Si O O Hf O Hf Hf Hf Hf O O O O O O O O O O O Hf O O O O O O O O O O O O O O Hf Hf Hf O O O O O Hf Hf Hf O O O O O Hf Hf Hf Hf Hf Hf O Hf O Hf Hf O O O O O Hf Hf O O Hf O O O O W Li O O W O Li O Li O O Li Li O O Li", "tags": "01101001111001001110010101100011110000111111101110000111000000000011100122111121112121122122212112121221121221212121121212212222112211112122211211111111111111111", "positions_angstrom": [[1.5, 6.109, 8.498], [0.307, 1.714, 12.284], [2.484, 0.628, 12.512], [9.453, 1.032, 5.171], [9.788, 6.43, 11.843], [4.208, 8.184, 6.176], [9.647, 2.476, 5.966], [9.183, 5.247, 10.942], [0.332, 7.66, 11.525], [4.146, 10.295, 10.902], [7.016, 4.234, 9.432], [3.072, 6.487, 8.365], [7.533, 4.379, 7.868], [7.499, 7.743, 14.949], [8.498, 3.562, 5.553], [2.8, 2.696, 7.49], [2.232, 1.285, 9.815], [3.906, 2.528, 11.236], [4.564, 7.741, 12.032], [9.347, 2.106, 7.529], [7.524, 4.675, 6.281], [1.422, 1.398, 13.496], [7.769, 8.031, 7.61], [3.587, 5.121, 11.66], [6.704, 9.218, 7.64], [0.082, 6.71, 8.817], [9.504, 3.893, 11.732], [3.265, 4.152, 5.406], [8.193, 6.123, 5.897], [9.105, 8.671, 5.37], [3.176, 1.084, 11.165], [7.726, 2.847, 9.802], [9.042, 0.617, 9.722], [7.853, 1.45, 10.557], [9.963, 10.041, 5.683], [0.976, 9.902, 5.163], [5.645, 8.907, 6.455], [2.952, 1.328, 8.355], [6.468, 0.695, 10.452], [10.243, 8.934, 12.279], [4.691, 3.937, 11.304], [3.436, 6.784, 11.416], [9.47, 2.565, 12.689], [5.963, 4.622, 13.927], [9.839, 5.418, 9.455], [2.338, 2.895, 5.934], [6.116, 0.812, 17.059], [3.665, 6.827, 9.809], [7.596, 5.38, 10.484], [3.351, 7.867, 7.529], [0.69, 3.065, 5.802], [9.98, 10.101, 7.305], [4.397, 5.188, 6.044], [5.25, 10.432, 9.757], [5.891, 9.106, 9.066], [5.764, 3.827, 12.472], [5.934, 4.643, 5.841], [2.359, 10.478, 5.778], [3.961, 5.355, 7.612], [3.424, 9.337, 5.356], [2.252, 0.192, 7.41], [2.692, 1.472, 5.184], [4.458, 0.77, 8.619], [8.807, 7.499, 6.503], [10.143, 7.243, 7.366], [4.354, 6.725, 5.429], [0.167, 7.911, 9.897], [8.299, 1.59, 12.077], [5.437, 4.181, 9.837], [9.003, 0.622, 8.086], [7.481, 0.161, 7.657], [1.878, 7.17, 11.778], [3.95, 4.703, 22.332], [5.1, 2.952, 22.757], [7.578, 8.341, 18.55], [5.593, 8.053, 13.891], [8.47, 3.68, 15.745], [10.024, 0.403, 16.298], [10.35, 2.962, 22.761], [1.264, 10.01, 19.13], [4.163, 8.149, 15.209], [1.518, 2.936, 19.173], [2.658, 2.96, 22.708], [9.728, 5.168, 16.005], [5.42, 4.703, 20.943], [8.754, 2.043, 17.013], [9.359, 7.402, 18.177], [5.419, 8.205, 20.94], [10.346, 9.961, 22.756], [4.077, 8.089, 17.147], [7.904, 9.959, 22.706], [7.946, 8.209, 20.749], [5.421, 1.206, 20.938], [3.446, 9.922, 17.492], [2.655, 9.956, 22.703], [1.186, 1.295, 16.984], [0.909, 0.413, 14.603], [2.699, 1.212, 20.748], [2.235, 5.368, 14.464], [2.697, 8.21, 20.744], [2.031, 2.818, 13.948], [5.097, 9.955, 22.753], [5.094, 6.453, 22.756], [3.524, 2.919, 17.58], [6.016, 4.804, 18.432], [1.285, 9.961, 21.23], [2.442, 1.181, 18.439], [7.948, 4.707, 20.751], [10.346, 6.458, 22.757], [7.531, 4.59, 14.222], [7.903, 6.462, 22.706], [6.8, 2.225, 14.846], [6.538, 2.956, 21.231], [7.564, 1.158, 18.524], [1.288, 2.962, 21.232], [6.055, 8.07, 17.305], [4.211, 5.655, 18.093], [7.95, 1.211, 20.75], [6.628, 10.009, 19.203], [7.907, 2.959, 22.708], [2.468, 4.645, 18.595], [3.948, 8.204, 22.329], [9.198, 8.208, 22.334], [3.063, 3.528, 15.598], [6.534, 6.455, 21.232], [9.201, 4.708, 22.335], [2.654, 6.46, 22.699], [3.953, 1.205, 22.332], [1.191, 6.254, 19.108], [0.978, 6.144, 15.665], [6.536, 9.957, 21.231], [0.169, 8.21, 20.944], [1.687, 4.561, 16.765], [6.568, 2.93, 19.066], [3.966, 1.564, 15.233], [6.822, 6.433, 19.163], [9.202, 1.21, 22.335], [0.706, 8.229, 18.315], [0.171, 1.214, 20.945], [2.699, 4.705, 20.746], [1.283, 6.459, 21.228], [8.902, 10.053, 14.614], [5.901, 10.102, 14.275], [0.169, 4.709, 20.942], [4.83, 4.142, 14.988], [8.789, 8.449, 13.874], [8.111, 6.353, 16.18], [10.136, 7.384, 14.435], [7.153, 4.748, 16.892], [5.662, 1.012, 15.359], [2.076, 7.327, 16.958], [6.48, 7.402, 11.231], [9.528, 2.708, 14.254], [9.638, 5.635, 19.138], [0.417, 9.189, 16.612], [5.647, 6.153, 13.63], [2.121, 10.077, 15.911], [2.136, 4.442, 12.948], [7.506, 8.364, 12.51], [8.719, 10.087, 17.799], [10.283, 0.077, 11.395]]}, "run_times": ["melt and quench of 2 cells with the learned potential PET-MAD, 64 runs (161 atoms): 2,930 to 5,419 s each on 4 vCPUs (AMD EPYC, Intel Xeon).", "r²SCAN relaxation, 127 runs (161 atoms): 95 to 744 s each on 16 vCPUs (AMD EPYC, Intel Xeon).", "HSE06 single point, 4 runs (161 atoms): 447 to 603 s each on 16 vCPUs (AMD EPYC, Intel Xeon)."]}